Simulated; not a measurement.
{"formula": "Al8SbAs7", "space_group": "F-43m", "property": "a dopant's or impurity's charge states, levels and formation energy", "of": {"defect": "Si on Sb's site"}, "series": ["Guests on Sb's site in Al8SbAs7 (F-43m)", "Si on Sb's site in different crystals"], "results": {"r²SCAN": {"method": {"name": "r²SCAN supercell at one k-point, searched from several starting structures in PBEsol, corrected for its size, and set against HSE06's band edges, with the energies of the states that are stable or nearly so from a larger supercell of 128 atoms at four k-points", "program": "VASP 6.6.1 for the supercells and the alignment of the band edges, and our DFT code for the host's permittivities, gap in HSE06 and competing phases, with our own scripts for the search, the relaxations and the size correction", "known_error": "As it's run here, 23 levels of single acceptors were 0.20 eV from measured ones on average, or 48% of their mean depth, and mostly too deep. It gave no value for 1 more, which may be the harder ones. The tests of the method as it's run here weren't blind: the calculation, and our rules for which values count, were refined after results on those cases had been seen, though nothing was fitted to them. With earlier builds and no larger supercell, a blind test missed our pass mark on 15 acceptors, whose depths were 0.20 eV from measured ones on average (75% of the mean depth), and mostly too large. Formation energies were checked only for 8 interstitial 3d metals in Si, and were 0.43 eV (16%) from measured ones on average, and mostly too low.", "formation_energies": "They are VASP's, all raised by 0.03 eV, which is our DFT code's difference from it on single points at a charge of −1, each with its own elements. That is because VASP's PAW files here are lighter."}, "values": {"host_band_gap_in_HSE06_eV": 1.65, "stable_charges": [0, -1], "transition_levels": [{"charges": "0/-1", "above_valence_band_eV": 0.18, "below_conduction_band_eV": 1.48, "kind": "probably a shallow acceptor"}], "formation_energy_with_fermi_level_at_valence_band_top_eV": {"0": 1.15, "-1": 1.32}, "formation_energy_with_fermi_level_in_mid_gap_eV": 0.5, "growth_for_these_energies": {"favours_the_defect": "most", "chemical_potentials_from_elements_at_0_K_eV": {"Si": 0.0, "Sb": -0.54}, "in_equilibrium_with": ["the phases into which the crystal would decompose, in its place", "elemental Al", "elemental Si", "solid AlSb from the Materials Project"]}, "unpaired_electrons": {"0": 1, "-1": 0}}, "bader_charges": {"method": "Bader's partition of r²SCAN's density in our DFT code, on VASP's structures and spins, in units of e. They are usually much smaller than formal charges.", "by_the_cell's_charge": {"0": {"guest": -2.23, "atom_that_it_replaces": -1.97, "nearest_neighbours": [{"element": "Al", "count": 4, "mean_charge": 2.03, "in_the_perfect_crystal": 2.07}]}, "−1": {"guest": -2.45, "atom_that_it_replaces": -1.97, "nearest_neighbours": [{"element": "Al", "count": 4, "mean_charge": 2.04, "in_the_perfect_crystal": 2.07}]}}}, "second_code": {"method": "Our DFT code repeated the stable states in r²SCAN as single points on VASP's structures and spins, with its own PAW files and its own energies of the elements. It then searched each for a lower electronic state, with the spin free and the atoms held. The structures, the band edges, any change in a larger supercell and any hydrogen-like estimate are taken from the first calculation, so those aren't checked.", "levels_above_valence_band": {"(0/−1)": {"VASP_eV": 0.18, "dft_eV": 0.18, "difference_as_percent_of_the_gap": 0.1}}, "formation_energy_from_the_elements_in_mid_gap": {"VASP_eV": 1.01, "dft_eV": 1.04, "difference_as_percent": 3.4}, "search_by_charge": {"0": "It found no state more than 0.05 eV lower.", "−1": "It found no state more than 0.05 eV lower."}}}, "HSE06": {"method": {"name": "HSE06 supercell at one k-point, with the atoms relaxed from where r²SCAN left them after a search in PBEsol, and corrected for its size, with r²SCAN's changes of energy in a larger supercell of 128 atoms at four k-points", "program": "Our DFT code, after the semilocal runs in VASP 6.6.1, with our own scripts for the search, the relaxations and the size correction", "known_error": "As it's run here, 22 levels of single acceptors were 0.12 eV from measured ones on average, or 29% of their mean depth. It gave no value for 2 more, which may be the harder ones. The tests of the method as it's run here weren't blind: the calculation, and our rules for which values count, were refined after results on those cases had been seen, though nothing was fitted to them."}, "values": {"host_band_gap_eV": 1.66, "stable_charges": [0, -1], "transition_levels": [{"charges": "0/-1", "above_valence_band_eV": 0.28, "below_conduction_band_eV": 1.38, "doubt": "Its hole may be widely spread, which in so small a cell makes it too deep"}]}}, "DD-RSH-CAM": {"method": {"name": "DD-RSH-CAM supercell at one k-point, with the atoms relaxed from where r²SCAN left them after a search in PBEsol, and corrected for its size, with r²SCAN's changes of energy in a larger supercell of 128 atoms at four k-points", "program": "Our DFT code, after the semilocal runs in VASP 6.6.1, with our own scripts for the search, the relaxations and the size correction", "known_error": "As it's run here, 20 levels of single acceptors were 0.53 eV from measured ones on average, or 122% of their mean depth, and mostly too deep. We count that as a miss. It gave no value for 4 more, which may be the harder ones. The tests of the method as it's run here weren't blind: the calculation, and our rules for which values count, were refined after results on those cases had been seen, though nothing was fitted to them."}, "values": {"host_band_gap_eV": 1.78, "stable_charges": [0, -1], "further_charges_may_be_stable": true, "transition_levels": [{"charges": "0/-1", "above_valence_band_eV": 0.37, "below_conduction_band_eV": 1.41, "doubt": "Its hole may be widely spread, which in so small a cell makes it too deep"}]}}}, "agreement": "The functionals r²SCAN, HSE06 and DD-RSH-CAM agree that this defect can turn negative (an acceptor level), and that it is stable at a charge of 0 and −1. A level counts here however deep it is, and needn't dope the crystal. Further charges may be stable in DD-RSH-CAM. The one level that can be compared is (0/−1): r²SCAN, HSE06 and DD-RSH-CAM put it 11%, 17% and 21% of the way up their gaps, and differ by 10% of the gap. These results aren't independent: the hybrids start from r²SCAN's structures and spins, or from each other's, and try no other charge, and r²SCAN takes HSE06's band edges.", "formation_energy_from_the_elements_in_mid_gap": {"about": "The guest comes from its element at 0 K, and any atom that it replaces returns to its own, so no compound limits their chemical potentials. The Fermi level is in the middle of HSE06's gap, and each method has its own lowest charge there. The elements have r²SCAN's structures and magnetic orders in each method, but for weak moments and moves worth under 0.05 eV, and any change that r²SCAN found in a larger supercell is added in each. Unless it's noted otherwise, the r²SCAN and rev-vdW-DF2 values are VASP's, shifted by our DFT code's difference from it on single points in r²SCAN. The HSE06 value comes from the same code and supercells as its levels, with no dispersion forces. The rev-vdW-DF2 value comes from single points in VASP on r²SCAN's structures and spins, at each charge within 0.5 eV of the lowest in r²SCAN. HSE06's and rev-vdW-DF2's formation energies haven't been checked against measurements.", "r²SCAN": {"program": "VASP, shifted towards our DFT code", "charge": -1, "energy_eV": 1.04}, "HSE06": {"program": "our DFT code", "charge": -1, "energy_eV": 1.04, "by_charge_with_fermi_level_at_valence_band_top_eV": {"0": 1.58, "−1": 1.87}}, "rev-vdW-DF2": {"program": "VASP, shifted towards our DFT code", "charge": -1, "energy_eV": 0.72}, "agreement": {"on_the_sign": "they agree", "spread_eV": 0.32, "spread_as_percent_of_the_mean_size": 34}}, "explaining_quantities": {"about": "These are for the first supercell, and the charges that came out stable, except those whose energy is only an estimate. Each functional relaxes from the last one's structure, and stops once it's predicted to gain under 8 meV more (16 in r²SCAN, after its first step), so distances may be a few hundredths of an Å off its own minimum, or still the last one's. One k-point can split bonds that should be equal, by as much as 6% for a soft centre in a narrow gap, and so a splitting of that size doesn't show a real distortion. A guest's move off its site may be false too. Orbitals are Kohn–Sham ones at the supercell's one k-point, which misses the band edges, and count from that functional's own valence-band top with no correction for the cell's charge, so they aren't transition levels. The nearest atoms needn't all be bonded.", "host_band_edges_on_r²SCAN's_structure_with_the_mean_potentials_aligned": {"r²SCAN": {"valence_band_top_eV": 0.0, "conduction_band_bottom_eV": 1.37}, "HSE06": {"valence_band_top_eV": -0.25, "conduction_band_bottom_eV": 1.4}}, "host_static_permittivity_in_r²SCAN_principal_values": [10.5, 10.5, 10.5], "r²SCAN": {"moments_and_shares": "within VASP's atomic spheres", "nearest_atoms_of_the_replaced_atom_Å": {"Al": [2.59, 2.59, 2.59, 2.59]}, "by_charge": {"0": {"no_atom_moved_in_this_functional": true, "nearest_atoms_Å": {"Al": [2.4, 2.4, 2.41, 2.46]}, "guest_off_its_site_Å": 0.04, "largest_move_of_a_host_atom_Å": 0.18, "the_cell's_moment_μB": 1, "moment_on_the_guest_μB": 0.09, "highest_filled_orbital": {"eV": -0.05, "percent_on_the_guest": 11}, "lowest_empty_orbital": {"eV": 0.11, "percent_on_the_guest": 16}}, "-1": {"no_atom_moved_in_this_functional": true, "nearest_atoms_Å": {"Al": [2.39, 2.39, 2.39, 2.39]}, "guest_off_its_site_Å": 0.01, "largest_move_of_a_host_atom_Å": 0.22, "the_cell's_moment_μB": 0, "highest_filled_orbital": {"eV": 0.01, "percent_on_the_guest": 14}, "lowest_empty_orbital": {"eV": 1.93, "percent_on_the_guest": 0}}}}, "HSE06": {"moments_and_shares": "Hirshfeld's and Voronoi's, in our DFT code", "nearest_atoms_of_the_replaced_atom_Å": {"Al": [2.58, 2.58, 2.58, 2.58]}, "by_charge": {"0": {"nearest_atoms_Å": {"Al": [2.41, 2.42, 2.43, 2.49]}, "guest_off_its_site_Å": 0.05, "largest_move_of_a_host_atom_Å": 0.16, "the_cell's_moment_μB": 1, "moment_on_the_guest_μB": 0.25, "highest_filled_orbital": {"eV": -0.08, "percent_on_the_guest": 11}, "lowest_empty_orbital": {"eV": 0.39, "percent_on_the_guest": 22}}, "-1": {"nearest_atoms_Å": {"Al": [2.39, 2.39, 2.39, 2.4]}, "guest_off_its_site_Å": 0.01, "largest_move_of_a_host_atom_Å": 0.2, "the_cell's_moment_μB": 0, "highest_filled_orbital": {"eV": -0.01, "percent_on_the_guest": 14}, "lowest_empty_orbital": {"eV": 2.22, "percent_on_the_guest": 0}}}}, "DD-RSH-CAM": {"moments_and_shares": "Hirshfeld's and Voronoi's, in our DFT code", "nearest_atoms_of_the_replaced_atom_Å": {"Al": [2.58, 2.58, 2.58, 2.58]}, "by_charge": {"+1": {"is_settled": false, "nearest_atoms_Å": {"Al": [2.41, 2.42, 2.43, 2.54]}, "guest_off_its_site_Å": 0.08, "largest_move_of_a_host_atom_Å": 0.17, "the_cell's_moment_μB": 0, "highest_filled_orbital": {"eV": -0.11, "percent_on_the_guest": 10}, "lowest_empty_orbital": {"eV": 0.4, "percent_on_the_guest": 15}}, "0": {"nearest_atoms_Å": {"Al": [2.41, 2.42, 2.42, 2.49]}, "guest_off_its_site_Å": 0.05, "largest_move_of_a_host_atom_Å": 0.16, "the_cell's_moment_μB": 1, "moment_on_the_guest_μB": 0.24, "highest_filled_orbital": {"eV": -0.08, "percent_on_the_guest": 12}, "lowest_empty_orbital": {"eV": 0.56, "percent_on_the_guest": 22}}, "-1": {"nearest_atoms_Å": {"Al": [2.39, 2.39, 2.39, 2.4]}, "guest_off_its_site_Å": 0.01, "largest_move_of_a_host_atom_Å": 0.2, "the_cell's_moment_μB": 0, "highest_filled_orbital": {"eV": -0.02, "percent_on_the_guest": 14}, "lowest_empty_orbital": {"eV": 2.34, "percent_on_the_guest": 0}}}}}, "structure": {"host": {"relaxed_in": "r²SCAN", "relaxed_by": "our DFT code", "cell": {"a": 11.485}, "sites": [["Al", "16e", 0.13, 0.13, 0.13], ["Al", "16e", 0.6246, 0.6246, 0.6246], ["Sb", "4a", 0, 0, 0], ["As", "4b", 0.5, 0.5, 0.5], ["As", "24g", 0.5005, 0.25, 0.25]], "starting_structure": "an ordered model of a disordered alloy, made by putting other elements into a structure from the Materials Project or the Crystallography Open Database and relaxing it with the learned potential PET-OMat"}, "defect_in_r²SCAN": {"supercell_vectors_Å": [[0.0, 11.485, 0.0], [-11.485, 0.0, 0.0], [0.0, 0.0, 11.485]], "the_16_nearest_atoms_from_the_guest_by_charge_Å": {"0": [["Al", -1.37, -1.37, 1.41], ["Al", -1.37, 1.44, -1.35], ["Al", 1.45, -1.37, -1.35], ["Al", 1.43, 1.42, 1.4], ["As", 0.03, -2.82, -2.82], ["As", -2.82, 0.02, -2.82], ["As", -2.83, -2.83, 0.02], ["As", -2.82, 0.01, 2.87], ["As", 0.02, -2.83, 2.87], ["As", 0.02, 2.87, -2.83], ["As", 2.87, 0.01, -2.83], ["As", 0.02, 2.86, 2.86], ["As", -2.84, 2.88, 0.02], ["As", 2.87, 0.01, 2.86], ["As", 2.89, -2.84, 0.02], ["As", 2.87, 2.87, 0.01]], "-1": [["Al", -1.4, 1.37, -1.37], ["Al", 1.37, 1.37, 1.4], ["Al", 1.37, -1.4, -1.37], ["Al", -1.38, -1.38, 1.38], ["As", -0.02, 2.84, -2.84], ["As", 2.84, -0.02, -2.83], ["As", 2.84, 2.84, 0.02], ["As", -0.01, -2.85, 2.85], ["As", 2.84, 0.0, 2.86], ["As", -2.86, 0.0, -2.84], ["As", 0.0, 2.84, 2.86], ["As", 0.0, -2.86, -2.84], ["As", -2.86, 2.84, 0.0], ["As", 2.84, -2.86, 0.0], ["As", -2.85, -0.01, 2.85], ["As", -2.85, -2.85, 0.01]]}}}, "notes": {"on all the methods": ["Charges from +1 to −1 were calculated, in a supercell of 64 atoms whose images lie 11.5 Å apart. There, at one mean-value k-point, away from Γ, VASP relaxed 29 defect structures with PBEsol, and then, with r²SCAN, the best at each charge that the defect held. A relaxation stops, often at its first step in the second functional, once it is predicted to gain under 4 meV more in the first or 8 meV in the second (16 after its first step), and that gain is counted. One that runs out of steps may have up to 50 meV left. The size correction (after Kumagai and Oba) uses a static permittivity of 10.5. Of the structures in PBEsol, 20 began from random distortions, at charges of +1, 0 and −1, and six of these came to no usable end. Where PBEsol left other forms near the best there, the lowest few were relaxed in r²SCAN too. That stage found no clearly lower state that is counted.", "Only the nearest neighbours are listed, so longer bonds may be left out.", "Every value leaves out spin–orbit coupling, which in r²SCAN narrows the host's gap by 0.13 eV (9%).", "The host was relaxed with its symmetry kept. On a coarser k-mesh that both codes took, VASP's gap with the supercell's PAW files differs from our DFT code's in HSE06 by +0.020 eV (+1.2%), and in DD-RSH-CAM by +0.085 eV (+4.8%). The conduction-band bottom is set by our DFT code's gap, so depths below it from VASP's cells would change by as much against VASP's own.", "DD-RSH-CAM's share of exact exchange comes from the electronic permittivity in r²SCAN, and wasn't made self-consistent. Fitted to the screening in the random-phase approximation on r²SCAN's bands, its inverse range is 1.18 Å⁻¹.", "The search can still miss a lower structure. In 91 settled defects of a random sample, twelve further random starting structures at each charge that they held lowered the least energy at some Fermi level by over 0.1 eV in 11, in r²SCAN's first supercell. The median of those falls was 0.4 eV (17% of the gap), and the largest 1.9 eV. Counting unstable charges too, 27 of 424 states fell by over 0.1 eV. This record's values include no such further random structures.", "To scale any error here, 0.1 eV is 6% of this crystal's gap in HSE06. The tests and other runs of ours that the methods' notes cite mostly used earlier builds of the programs."], "on r²SCAN": ["Aligned by the mean electrostatic potential, HSE06's valence-band top lies 0.25 eV below r²SCAN's, and its conduction-band bottom 0.03 eV above r²SCAN's, whose gap is 1.37 eV with the supercell's settings. Unless it is said below, a deep level stays put while those edges move, so its depth changes by that edge's shift.", "With r²SCAN, VASP also relaxed the states that are stable or nearly so in a larger supercell, of 128 atoms whose images lie 16.2 Å apart, and corrected them likewise. That changed their energies by −0.07 eV at +1, −0.02 eV at 0 and −0.01 eV at −1. In that cell they and the perfect crystal were last relaxed with four k-points in place of one, which by itself changed their energies by up to 0.01 eV, except that a state with a trapped or a widely spread carrier kept one, and takes that change from a state without it. The results include those changes, while the structures and the relaxation that follows a capture are the first cell's. Any other charge takes the change of the nearest one that was repeated. Counting from the valence-band top, the first cell alone gave (0/−1) at 0.17 eV.", "At a charge of 0 the hole has a wide orbital made of the band's own states, so that hole's energy is counted from the valence-band top, and moves with it from r²SCAN to HSE06.", "At a charge of −1, it has 4 Al at 2.39 Å, where Sb had 4 Al at 2.59 Å. At a charge of 0, with one unpaired electron and 39% of the atoms' spin on one Si, two As and one Sb, it has 4 Al at 2.40 to 2.46 Å, where Sb had 4 Al at 2.59 Å.", "These energies put the crystal 20 meV per atom above its competing phases of other formulas, which is within the functional's error, so it is taken as level with them, which narrows the chemical potentials' range or fixes them.", "The following capture's numbers are only for information, and aren't settled, since a carrier has a wide orbital, which so small a cell confines. At a charge of 0 the defect can capture an electron from the conduction-band bottom, which frees 1.48 eV. The atoms then move, by 0.8 amu^½ Å in mass-weighted distance, and give 0.10 eV to phonons, so the emission peaks at 1.37 eV. Of that relaxation, 0.03 eV is the correction for the cell's size, mostly for the ions' polarisation beyond it. The motion and its forces are only those within the cell. They relax too little within the cell for the phonons' energy to be told from noise, but by a classical estimate the band is 0.17 eV wide at half its height at 300 K. As it came, that energy is 44 meV, for a Huang–Rhys factor of 2.4, which is only for information. The two states' parabolas cross 4.5 eV up, which is the classical barrier to capture without light. Any error in HSE06's gap passes into these energies.", "With the Fermi level at the valence-band top, the formation energy is 1.24 eV at a charge of +1. By these runs that charge is never stable, and in a larger cell the defect may not keep it.", "With the Fermi level less than 0.33 eV below the conduction-band bottom its energy is below zero, so it would form until it had pushed the Fermi level back.", "The level (0/−1) is probably shallow, since nearly all of its depth is the correction for the cell's size.", "The chemical potentials rest on energies at 0 K in r²SCAN, by our DFT code, of the elements, the host and any competing phases, each relaxed within its symmetry and searched for lower magnetic states in small cells. Those phases were picked from lists of known and predicted crystals by earlier calculations and learned potentials' estimates, so one may have been missed. Unmeasured cells that seem to be only the host with a little of the guest weren't counted."], "on HSE06": ["Our DFT code then relaxed the perfect cell and three of the defect's structures in HSE06, on the same lattice. The perfect cell's atoms moved by up to 0.01 Å, which gained 0.00 eV, and the defect's structures were given the same moves beforehand. The valence-band top and the gap of 1.66 eV are HSE06's by our DFT code for the crystal's own cell, whose atoms were relaxed likewise, but on a k-mesh and with its symmetry kept. That widened the gap by 0.01 eV.", "A carrier that is widely spread in r²SCAN isn't shown to be localised in the hybrid. In so small a cell such a hole's exchange with itself and the size correction tend to make its level too deep, and it may really be shallow.", "At each structure's end our DFT code searched for a lower electronic state, with the net spin free. The atoms were held in that search, so it can miss a state that is lower only once they have moved. For the states that count it found none more than 0.03 eV lower.", "With r²SCAN, VASP also relaxed the states that are stable or nearly so in a larger supercell, of 128 atoms whose images lie 16.2 Å apart, and corrected them likewise. That changed their energies by −0.07 eV at +1, −0.02 eV at 0 and −0.01 eV at −1. In that cell they and the perfect crystal were last relaxed with four k-points in place of one, which by itself changed their energies by up to 0.01 eV, except that a state with a trapped or a widely spread carrier kept one, and takes that change from a state without it. HSE06 wasn't run in that cell, and its energies at those charges are given the same changes. Any other charge takes the change of the nearest one that was repeated.", "As the Fermi level rises through the gap, the defect's charge goes from 0 to −1. (0/−1) lies 0.28 eV above the valence-band top and 1.38 eV below the conduction-band bottom. No positive state was found to be stable in the gap (though the crossing (+1/0) lies only 0.04 eV inside the valence band).", "Counting from the valence-band top, the study from r²SCAN's energies, in HSE06's gap of 1.65 eV on r²SCAN's structure, has (0/−1) at 0.18 eV.", "At a charge of −1, it has 4 Al at 2.39 Å, where Sb had 4 Al at 2.58 Å. At a charge of 0, with one unpaired electron and 35% of the atoms' spin on one Si and one Al, it has 4 Al at 2.41 to 2.49 Å, where Sb had 4 Al at 2.58 Å.", "The defect's own relaxation in HSE06 gained 0.02 eV at +1, 0.03 eV at 0 and 0.01 eV at −1.", "The following capture's numbers are only for information, and aren't settled, since a carrier has a wide orbital, which so small a cell confines. At a charge of 0 the defect can capture an electron from the conduction-band bottom, which frees 1.38 eV. The atoms then move, by 1.1 amu^½ Å in mass-weighted distance, and give 0.18 eV to phonons, so the emission peaks at 1.20 eV. Of that relaxation, 0.03 eV is the correction for the cell's size, mostly for the ions' polarisation beyond it. The motion and its forces are only those within the cell. By the forces that set off that motion, the phonons' mean energy is 43 meV, and so the Huang–Rhys factor is 4.2. That makes the band 0.21 eV wide at half its height in the cold, and 0.25 eV at 300 K. The two states' parabolas cross 2.0 eV up, which is the classical barrier to capture without light. Any error in HSE06's gap passes into these energies."], "on DD-RSH-CAM": ["Our DFT code then relaxed the perfect cell and three of the defect's structures in DD-RSH-CAM, on the same lattice. The perfect cell's atoms moved by up to 0.01 Å, which gained 0.00 eV, and the defect's structures were given the same moves beforehand. The valence-band top and the gap of 1.78 eV are DD-RSH-CAM's by our DFT code for the crystal's own cell, whose atoms were relaxed likewise, but on a k-mesh and with its symmetry kept. That hardly changed the gap. DD-RSH-CAM's share of exact exchange falls from 100% at short range to 12% at long range, which is the inverse of the crystal's electronic permittivity, and is half way between at 0.4 Å.", "A carrier is widely spread in the hybrid. In so small a cell such a hole's exchange with itself and the size correction tend to make its level too deep, and it may really be shallow. The levels beside a charge of +1 aren't settled.", "A charge of +1 isn't counted, since its last carriers are probably the band's own, which only so small a cell holds near the defect.", "At each structure's end our DFT code searched for a lower electronic state, with the net spin free. The atoms were held in that search, so it can miss a state that is lower only once they have moved. For the states that count it found none more than 0.03 eV lower.", "With r²SCAN, VASP also relaxed the states that are stable or nearly so in a larger supercell, of 128 atoms whose images lie 16.2 Å apart, and corrected them likewise. That changed their energies by −0.07 eV at +1, −0.02 eV at 0 and −0.01 eV at −1. In that cell they and the perfect crystal were last relaxed with four k-points in place of one, which by itself changed their energies by up to 0.01 eV, except that a state with a trapped or a widely spread carrier kept one, and takes that change from a state without it. DD-RSH-CAM wasn't run in that cell, and its energies at those charges are given the same changes. Any other charge takes the change of the nearest one that was repeated.", "As the Fermi level rises through the gap, the defect's charge seems to go from +1 to 0, then −1. (+1/0) isn't settled, and came out 0.06 eV above the valence-band top and 1.73 eV below the conduction-band bottom. (0/−1) lies 0.37 eV above the valence-band top and 1.41 eV below the conduction-band bottom.", "Counting from the valence-band top, the study from r²SCAN's energies, in HSE06's gap of 1.7 eV, has (0/−1) at 0.18 eV. That puts (0/−1) 1.48 eV below HSE06's conduction-band bottom.", "At a charge of −1, it has 4 Al at 2.39 Å, where Sb had 4 Al at 2.58 Å. At a charge of 0, with one unpaired electron and 34% of the atoms' spin on one Si and one Al, it has 4 Al at 2.41 to 2.49 Å, where Sb had 4 Al at 2.58 Å. At a charge of +1, it has 4 Al at 2.41 to 2.54 Å, where Sb had 4 Al at 2.58 Å.", "The defect's own relaxation in DD-RSH-CAM gained 0.02 eV at +1, 0.03 eV at 0 and 0.01 eV at −1. At a charge of +1 a carrier has a wide orbital, which in so small a cell gains up to 0.19 eV too much by exchange with itself, so it may be bound that much less.", "The following capture's numbers are only for information, and aren't settled, since a carrier has a wide orbital, which so small a cell confines. At a charge of 0 the defect can capture an electron from the conduction-band bottom, which frees 1.41 eV. The atoms then move, by 1.1 amu^½ Å in mass-weighted distance, and give 0.17 eV to phonons, so the emission peaks at 1.24 eV. Of that relaxation, 0.03 eV is the correction for the cell's size, mostly for the ions' polarisation beyond it. The motion and its forces are only those within the cell. By the forces that set off that motion, the phonons' mean energy is 43 meV, and so the Huang–Rhys factor is 4.0. That makes the band 0.20 eV wide at half its height in the cold, and 0.25 eV at 300 K. The two states' parabolas cross 2.2 eV up, which is the classical barrier to capture without light. Any error in DD-RSH-CAM's gap passes into these energies."]}, "run_times": ["HSE06 single point, with a search for lower states, in our DFT code, 2 runs (64 atoms): 95 to 121 s each on 8 vCPUs (AMD EPYC, Intel Xeon).", "HSE06 relaxation, with a search for lower states, in our DFT code, 4 runs (64 atoms): 130 to 478 s each on 8 vCPUs (AMD EPYC, Intel Xeon).", "HSE06 band edges of the host in our DFT code (16 atoms): 17 s on 16 vCPUs (AMD EPYC).", "HSE06 relaxation of the host's own cell in our DFT code (16 atoms): 30 s on 8 vCPUs (AMD EPYC).", "HSE06 band edges of the host in our DFT code (16 atoms): 30 s on 8 vCPUs (AMD EPYC).", "DD-RSH-CAM single point, with a search for lower states, in our DFT code, 2 runs (64 atoms): 128 to 166 s each on 8 vCPUs (AMD EPYC, Intel Xeon).", "DD-RSH-CAM relaxation, with a search for lower states, in our DFT code, 4 runs (64 atoms): 114 to 1,220 s each on 8 vCPUs (AMD EPYC, Intel Xeon).", "DD-RSH-CAM band edges of the host in our DFT code (16 atoms): 21 s on 16 vCPUs (AMD EPYC).", "DD-RSH-CAM relaxation of the host's own cell in our DFT code (16 atoms): 45 s on 8 vCPUs (AMD EPYC).", "HSE06 single point of a reference in our DFT code, 2 runs (2 atoms): 7 to 18 s each on 8 vCPUs (AMD EPYC).", "r²SCAN single point, with a search for lower states, in our DFT code, 3 runs (64 atoms): 60 to 148 s each on 8 vCPUs (Intel Xeon).", "r²SCAN single point of a reference in our DFT code, 2 runs (2 atoms): 2 to 5 s each on 8 vCPUs (AMD EPYC)."]}